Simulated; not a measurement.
{"material": "amorphous SiO₂/largely crystalline HfO₂ with an oxide layer of 50% W and 50% Zr", "family": "dipole layers between amorphous silica and largely crystalline hafnia", "design": {"dopant": "W", "codopant": "Zr", "share": 50}, "added_cations_1e14_per_cm2": {"W": 3.63, "Zr": 3.63}, "method": "Learned potentials made this structure. NEP89 quenched the two films, and PET-MAD relaxed them, and then, with every mass set to 25 u, melted the middle of the stack at 5000 K, held it at 3200 K for 4.5 ps, cooled it to 1400 K in 9 ps and then to 100 K, and relaxed it. r²SCAN at 500 eV (PAW, Γ point, dipole correction) then relaxed it for up to 12 steps, towards 0.12 eV/Å. Atoms tagged 0 stayed where the potentials put them, and those tagged 2 moved as one body. The undoped stacks' and crystalline oxides' values were calculated beforehand in the DFT code, with the same PAW files. A threshold shift is the vacuum step of a blank, which is the same stack with a layer of HfO₂, less this stack's.", "check_against_measurements": "This method missed its check: for six elements, differences between mean shifts were 0.32 V off, where 0.25 was allowed and predicting no change gives 0.44. That supports a large change's direction, and not its size. The other quantities are unchecked. No measured shift was compared for W. No measured shift was compared for Zr.", "limits": "There is no silicon channel, gate metal or fixed charge, and the layer was put at the interface by hand. The potentials have no explicit long-range electrostatics. PET-MAD's energies favour large dipoles more than r²SCAN's do, so it probably exaggerates differences between layers. The slab's free faces can set its gap. The melt's height is fixed by an assumed volume for each oxide, which the added thickness mostly repeats.", "note": "This is one small glass. Its step scatters from glass to glass by 0.6 to 1.2 V, depending on the layer, so only the mean of many is a prediction. A state's shares are as the DFT code divides it among the atoms, and another division would give other shares.", "zero_of_the_shifts": "The blank only adds HfO₂ to HfO₂, which should shift nothing, yet its vacuum step lies 0.26 ± 0.05 V from that of the stack with no layer, for an unknown cause. So the zero of these shifts is unsure by about that much, and those from the blank were mostly more negative than the measured ones. This layer's mean shift is negative from the blank and positive from the stack with no layer, so the calculation doesn't show which way it moves a threshold.", "threshold_shift_of_all_cells_V": {"mean": -0.053, "standard_error": 0.065, "cells": 128, "mean_from_the_stack_with_no_layer": 0.211}, "r2SCAN": {"vacuum_step_hafnia_less_silica_eV": -1.34, "slab_gap_eV": 3.041, "highest_filled_state_shares": {"O": 0.95, "Si": 0.0, "Hf": 0.05, "W": 0.0, "Zr": 0.0}, "lowest_empty_state_shares": {"O": 0.39, "Si": 0.01, "Hf": 0.01, "W": 0.53, "Zr": 0.07}, "threshold_shift_V": 0.044, "largest_force_left_eV_per_angstrom": 0.113, "dopants": {"W": {"effective_coordination_number": 4.36, "oxygen_bond_angstrom": 1.815, "share_of_its_oxygens_on_Si": 0.22, "share_of_its_oxygens_on_Hf": 0.28}, "Zr": {"effective_coordination_number": 5.39, "oxygen_bond_angstrom": 2.075, "share_of_its_oxygens_on_Si": 0.2, "share_of_its_oxygens_on_Hf": 0.45}}, "Si_O_Si_bridges": 43, "oxygens_on_one_Si": 10, "O_O_bonds": 0}, "structure_from_the_learned_potentials": {"cell_angstrom": [10.5, 10.5, 30.0], "elements": "O O Si O O O O Si O O O Si O O O Si O Si Si O O O O O O O Si O Si Si O O O Si O O Si O Si O Si O O O O Si O O Si O Si O O O O Si O O Si O O Si Si O O Si Si O Si Si O O O O Hf O O O O O O O O O Hf Hf O Hf Hf O O Hf O Hf O O O Hf O Hf Hf O O O O O O Hf Hf O O O Hf Hf O O Hf O Hf O O Hf O O O Hf O O O O Hf Hf O Hf O O O Hf O O O O Hf Hf W O O O W O O O Zr O Zr O Zr O O O O O O O O O O Zr O W O W", "tags": "1000100110000110010010110010011010101111100110011111001110000100111100112212111222122212111221121121212122212211121212112222122111122211211121211111111111111111111111111111", "positions_angstrom": [[6.536, 9.052, 9.936], [10.329, 9.98, 5.501], [3.38, 1.358, 6.204], [6.757, 5.049, 8.398], [0.743, 9.375, 10.001], [6.169, 8.656, 5.701], [4.841, 9.188, 7.883], [3.922, 8.725, 12.154], [5.357, 7.393, 15.34], [3.032, 5.545, 5.276], [8.821, 7.913, 5.577], [7.364, 7.682, 6.244], [7.902, 3.769, 6.429], [8.816, 7.535, 10.011], [2.945, 1.988, 10.099], [0.332, 0.782, 6.32], [10.494, 8.426, 7.61], [4.23, 2.059, 9.146], [10.331, 9.633, 8.699], [9.469, 2.91, 8.425], [8.836, 4.907, 10.24], [4.723, 3.605, 9.025], [5.088, 6.424, 9.76], [5.338, 0.893, 9.437], [10.488, 4.592, 6.721], [1.016, 7.548, 5.31], [9.92, 3.763, 9.779], [3.54, 8.05, 5.938], [9.413, 3.357, 6.865], [5.615, 6.327, 11.34], [4.769, 5.411, 18.521], [0.295, 0.471, 7.923], [10.001, 2.833, 11.156], [10.304, 8.426, 5.979], [5.015, 10.441, 16.033], [1.853, 0.997, 5.884], [1.148, 9.515, 11.558], [8.65, 8.059, 13.991], [2.762, 1.653, 11.631], [9.726, 6.418, 12.19], [9.651, 2.513, 12.759], [9.912, 2.078, 5.997], [6.963, 6.157, 5.941], [7.173, 6.638, 11.701], [0.774, 4.553, 9.214], [3.625, 4.202, 6.042], [1.872, 6.428, 7.442], [2.312, 8.496, 12.032], [7.866, 8.554, 9.205], [4.183, 9.386, 10.658], [5.58, 4.857, 9.508], [7.454, 9.119, 15.883], [3.558, 1.579, 7.811], [3.666, 2.724, 5.353], [5.749, 4.668, 11.156], [5.17, 9.753, 9.418], [1.58, 0.554, 11.861], [4.324, 0.111, 5.737], [2.386, 6.914, 5.958], [5.187, 4.408, 6.41], [7.48, 7.823, 7.844], [10.026, 7.645, 13.197], [4.714, 9.126, 6.282], [2.556, 3.998, 7.266], [10.369, 9.058, 12.463], [1.386, 6.324, 15.338], [8.619, 6.301, 11.022], [2.299, 3.11, 12.261], [6.7, 4.818, 6.787], [1.29, 4.928, 7.678], [0.704, 7.186, 14.151], [8.773, 9.87, 9.021], [6.416, 5.852, 24.66], [1.166, 8.606, 22.899], [4.633, 5.666, 20.615], [1.157, 5.878, 22.708], [4.272, 9.538, 13.52], [9.287, 1.914, 20.018], [0.196, 5.798, 16.279], [4.669, 8.608, 22.887], [4.668, 0.633, 22.702], [6.416, 0.602, 24.655], [6.801, 5.143, 14.581], [2.913, 5.853, 24.653], [9.918, 9.726, 23.196], [8.164, 1.889, 24.292], [1.121, 5.766, 19.048], [8.164, 7.138, 24.289], [4.939, 1.201, 20.632], [2.961, 4.559, 20.979], [0.101, 3.597, 18.324], [4.666, 1.891, 24.286], [4.664, 3.356, 22.897], [6.616, 10.351, 17.33], [1.868, 2.147, 20.08], [9.915, 8.291, 24.724], [2.614, 7.194, 15.881], [1.75, 7.613, 19.272], [6.413, 8.293, 24.711], [7.488, 7.481, 18.854], [4.665, 7.143, 24.281], [8.138, 4.072, 18.646], [6.413, 3.043, 24.72], [9.122, 6.647, 19.437], [1.161, 3.354, 22.896], [9.912, 5.849, 24.66], [8.171, 8.603, 22.899], [4.663, 8.776, 19.759], [9.911, 4.473, 23.189], [9.912, 3.041, 24.717], [3.308, 7.336, 20.576], [9.899, 4.276, 21.071], [1.131, 3.981, 20.102], [2.912, 4.474, 23.189], [7.38, 1.294, 18.541], [2.919, 8.292, 24.71], [4.077, 8.498, 16.354], [9.919, 0.6, 24.668], [9.734, 5.428, 17.949], [7.915, 6.498, 17.098], [2.913, 3.042, 24.716], [2.918, 9.725, 23.185], [8.171, 0.627, 22.711], [4.666, 5.878, 22.704], [9.887, 10.024, 21.077], [1.164, 1.889, 24.288], [2.92, 0.601, 24.653], [0.039, 0.821, 17.706], [5.734, 8.482, 17.857], [6.76, 1.951, 20.951], [8.041, 3.556, 20.546], [6.415, 4.474, 23.191], [8.162, 3.35, 22.896], [1.162, 7.14, 24.288], [1.28, 9.608, 19.141], [6.335, 4.602, 21.049], [8.163, 5.877, 22.707], [1.209, 0.431, 20.613], [5.966, 7.261, 20.192], [3.128, 10.146, 20.983], [1.161, 0.631, 22.707], [6.009, 3.416, 16.567], [6.422, 9.726, 23.186], [8.094, 0.32, 20.424], [7.329, 3.467, 14.831], [2.447, 9.939, 16.57], [8.237, 0.944, 16.187], [2.422, 1.512, 14.756], [4.719, 3.756, 17.779], [9.109, 1.022, 13.133], [0.336, 2.912, 13.784], [7.975, 9.389, 18.882], [9.017, 2.236, 17.775], [3.34, 8.124, 18.251], [4.441, 1.035, 14.276], [10.467, 9.801, 15.48], [7.232, 7.146, 15.32], [3.192, 3.551, 17.022], [0.422, 8.049, 17.555], [6.18, 9.932, 21.016], [4.056, 3.247, 14.212], [4.678, 7.257, 12.25], [4.929, 0.145, 18.943], [4.151, 1.286, 12.317], [1.985, 4.933, 14.681], [6.378, 1.961, 14.391], [8.643, 3.533, 16.056], [8.754, 10.244, 14.664], [8.377, 3.46, 13.3], [2.266, 3.225, 14.095], [4.711, 2.763, 19.278], [0.795, 9.769, 17.124]]}, "structure_after_r2SCAN": {"cell_angstrom": [10.5, 10.5, 30.0], "elements": "O O Si O O O O Si O O O Si O O O Si O Si Si O O O O O O O Si O Si Si O O O Si O O Si O Si O Si O O O O Si O O Si O Si O O O O Si O O Si O O Si Si O O Si Si O Si Si O O O O Hf O O O O O O O O O Hf Hf O Hf Hf O O Hf O Hf O O O Hf O Hf Hf O O O O O O Hf Hf O O O Hf Hf O O Hf O Hf O O Hf O O O Hf O O O O Hf Hf O Hf O O O Hf O O O O Hf Hf W O O O W O O O Zr O Zr O Zr O O O O O O O O O O Zr O W O W", "tags": "1000100110000110010010110010011010101111100110011111001110000100111100112212111222122212111221121121212122212211121212112222122111122211211121211111111111111111111111111111", "positions_angstrom": [[6.538, 9.06, 9.936], [10.329, 9.98, 5.501], [3.38, 1.358, 6.204], [6.757, 5.049, 8.398], [0.804, 9.373, 9.949], [6.169, 8.656, 5.701], [4.841, 9.188, 7.883], [3.913, 8.739, 12.146], [5.335, 7.397, 15.242], [3.032, 5.545, 5.276], [8.821, 7.913, 5.577], [7.364, 7.682, 6.244], [7.902, 3.769, 6.429], [8.819, 7.53, 9.984], [2.911, 2.007, 10.057], [0.332, 0.782, 6.32], [10.494, 8.426, 7.61], [4.224, 2.062, 9.143], [10.331, 9.633, 8.699], [9.469, 2.91, 8.425], [8.827, 4.901, 10.219], [4.723, 3.605, 9.025], [5.085, 6.429, 9.734], [5.327, 0.896, 9.447], [10.488, 4.592, 6.721], [1.016, 7.548, 5.31], [9.931, 3.781, 9.756], [3.54, 8.05, 5.938], [9.413, 3.357, 6.865], [5.613, 6.343, 11.314], [4.735, 5.574, 18.315], [0.295, 0.471, 7.923], [10.071, 2.864, 11.114], [10.304, 8.426, 5.979], [5.008, 10.564, 15.915], [1.853, 0.997, 5.884], [1.158, 9.542, 11.512], [8.651, 8.109, 13.882], [2.732, 1.682, 11.59], [9.741, 6.425, 12.146], [9.684, 2.573, 12.698], [9.912, 2.078, 5.997], [6.963, 6.157, 5.941], [7.173, 6.65, 11.665], [0.779, 4.576, 9.208], [3.625, 4.202, 6.042], [1.872, 6.428, 7.442], [2.305, 8.524, 12.016], [7.865, 8.56, 9.201], [4.18, 9.384, 10.645], [5.577, 4.86, 9.505], [7.373, 9.224, 15.669], [3.558, 1.579, 7.811], [3.666, 2.724, 5.353], [5.736, 4.684, 11.154], [5.17, 9.756, 9.413], [1.561, 0.582, 11.828], [4.324, 0.111, 5.737], [2.386, 6.914, 5.958], [5.187, 4.408, 6.41], [7.48, 7.823, 7.844], [10.021, 7.698, 13.102], [4.714, 9.126, 6.282], [2.556, 3.998, 7.266], [10.334, 9.102, 12.346], [1.405, 6.415, 15.193], [8.621, 6.298, 10.993], [2.302, 3.146, 12.207], [6.7, 4.818, 6.787], [1.29, 4.928, 7.678], [0.728, 7.327, 14.048], [8.78, 9.875, 9.041], [6.426, 6.085, 24.45], [1.175, 8.839, 22.69], [4.646, 5.841, 20.419], [1.167, 6.111, 22.498], [4.253, 9.548, 13.522], [9.292, 2.1, 19.854], [0.211, 5.853, 16.103], [4.679, 8.841, 22.678], [4.678, 0.866, 22.493], [6.426, 0.835, 24.446], [6.792, 5.236, 14.387], [2.923, 6.086, 24.444], [9.928, 9.959, 22.987], [8.174, 2.122, 24.083], [1.128, 5.873, 18.859], [8.174, 7.371, 24.08], [4.928, 1.382, 20.414], [2.969, 4.742, 20.776], [0.113, 3.718, 18.145], [4.675, 2.124, 24.077], [4.674, 3.59, 22.688], [6.635, 10.478, 17.182], [1.892, 2.29, 19.897], [9.925, 8.524, 24.515], [2.624, 7.271, 15.768], [1.801, 7.704, 19.074], [6.423, 8.526, 24.502], [7.495, 7.627, 18.691], [4.675, 7.376, 24.072], [8.157, 4.202, 18.45], [6.423, 3.276, 24.511], [9.115, 6.778, 19.277], [1.171, 3.587, 22.687], [9.922, 6.082, 24.45], [8.181, 8.836, 22.69], [4.667, 8.946, 19.586], [9.92, 4.706, 22.98], [9.922, 3.274, 24.508], [3.317, 7.514, 20.404], [9.909, 4.462, 20.866], [1.14, 4.116, 19.927], [2.922, 4.707, 22.98], [7.41, 1.432, 18.381], [2.929, 8.525, 24.501], [4.09, 8.599, 16.165], [9.929, 0.833, 24.459], [9.74, 5.565, 17.79], [7.937, 6.628, 16.942], [2.923, 3.275, 24.507], [2.928, 9.958, 22.976], [8.181, 0.86, 22.502], [4.676, 6.111, 22.494], [9.89, 10.213, 20.875], [1.174, 2.122, 24.079], [2.93, 0.834, 24.444], [0.051, 0.903, 17.652], [5.763, 8.617, 17.684], [6.741, 2.147, 20.736], [8.047, 3.732, 20.357], [6.425, 4.707, 22.982], [8.172, 3.582, 22.687], [1.172, 7.373, 24.079], [1.328, 9.674, 18.996], [6.346, 4.799, 20.838], [8.173, 6.11, 22.498], [1.213, 0.574, 20.392], [5.964, 7.435, 20.019], [3.166, 10.343, 20.778], [1.171, 0.864, 22.498], [5.944, 3.558, 16.362], [6.432, 9.959, 22.976], [8.093, 0.499, 20.239], [7.308, 3.561, 14.657], [2.435, 10.04, 16.43], [8.28, 1.006, 16.061], [2.453, 1.602, 14.705], [4.646, 3.934, 17.547], [9.118, 1.09, 13.013], [0.348, 2.973, 13.747], [7.992, 9.527, 18.717], [9.055, 2.352, 17.621], [3.391, 8.252, 18.068], [4.453, 1.128, 14.207], [10.448, 9.912, 15.359], [7.212, 7.222, 15.175], [3.104, 3.744, 16.801], [0.423, 8.14, 17.396], [6.183, 10.127, 20.817], [4.086, 3.324, 14.092], [4.678, 7.274, 12.225], [4.958, 0.302, 18.739], [4.127, 1.286, 12.248], [2.019, 5.068, 14.464], [6.397, 2.011, 14.265], [8.597, 3.613, 15.891], [8.722, 10.314, 14.519], [8.392, 3.531, 13.162], [2.29, 3.307, 14.036], [4.672, 2.914, 19.017], [0.786, 9.865, 16.983]]}, "run_times": ["melt and quench of 2 cells with the learned potential PET-MAD, 64 runs (172 atoms): 2,809 to 6,011 s each on 4 vCPUs (AMD EPYC, Intel Xeon).", "r²SCAN relaxation, 128 runs (172 atoms): 131 to 934 s each on 16 vCPUs (AMD EPYC, Intel Xeon).", "HSE06 single point, 4 runs (172 atoms): 763 to 1,164 s each on 16 vCPUs (Intel Xeon)."]}